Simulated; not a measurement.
{"formula": "CsPaV2O8", "space_group": "P-3m1", "property": "relaxed structure and formation energy", "method": {"name": "r²SCAN", "program": "dft", "known_error": "On compounds of Pa to Cm in our tests, with or without rVV10, it missed over 50 measured formation enthalpies by 0.07 to 0.08 eV per atom and 147 volumes by 2.2% on average. Its competing phases and elements may have used any of our builds. Put on one zero, their energies agreed within 0.13 meV per atom in nine of ten, but about one magnetic run in fifty ended in another state."}, "notes": ["A learned potential took the relaxation's first steps, and DFT finished it. No distortion of lower symmetry was looked for, except any that an order of spins or orbitals brings, so the crystal may be unstable against one.", "The values with spin–orbit coupling rest on a further run, with no atom moved. All the others leave it out. With Pa to Cm we haven't tested the coupling's effect on the formation energy against measurement, and it can differ much between functionals and between programs.", "The hull is built from a list of measured and predicted phases of these elements, in the same method. Most of those were relaxed by a learned potential and then loosely by DFT, which in a few left the potential's cell as it was.", "In our tests the cohesive energies of 22 transition metals missed by 0.4 eV per atom on average, and a compound carries its elements' errors in proportion.", "In our tests the cohesive energies of Th to Cm missed by up to 1 eV per atom.", "A label such as O1 counts that element's sites, in the structure's order.", "The formation energy is relative to bcc Cs, tetragonal Pa, bcc V and O₂ molecules.", "Our list of phases has no other structure of this formula, so none was compared.", "Few compounds of Pa have been made, so a missing competing phase is likelier than usual.", "Protactinium has no stable isotope, so this crystal is radioactive.", "Where empty 5f levels set the gap, that in r²SCAN can be far narrower than a hybrid functional's, and we haven't tested it against measurement."], "values": {"formation_energy_eV_per_atom": -2.949, "energy_above_hull_meV_per_atom": 0, "cohesive_energy_eV_per_atom": 6.21, "band_gap_eV": 3.51, "gap_is_direct": false, "least_direct_gap_eV": 3.58, "density_g_per_cm3": 4.0, "volume_Å3_per_atom": 20.53, "magnetic_order": "none", "formation_energy_with_spin_orbit_eV_per_atom": -2.959, "band_gap_with_spin_orbit_eV": 3.43, "least_direct_gap_with_spin_orbit_eV": 3.46, "dimensions_of_bonding": 3, "is_polar": false, "nearest_neighbours_Å": {"V–O": 1.61, "Pa–O": 2.16, "Cs–O": 3.34}, "neighbours": {"Cs": "12 O (6 at 3.34 and 6 at 3.45 Å)", "Pa": "6 O at 2.16 Å [PaO₆ octahedron]", "V": "4 O (1 at 1.61 and 3 at 1.75 Å) [VO₄ tetrahedron]", "O1": "1 V at 1.61 Å and 3 Cs at 3.45 Å", "O2": "1 V at 1.75 Å, 1 Pa at 2.16 Å and 1 Cs at 3.34 Å"}, "shortest_distances_of_other_pairs_Å": {"Pa–V": 3.86}, "lowest_mixture_of_other_formulas": [{"formula": "Cs3V5O14", "space_group": "P31m", "share_of_atoms": 0.458, "formation_energy_eV_per_atom": -2.556, "structure_is_by_analogy": true}, {"formula": "Pa2O5", "space_group": "R-3m", "share_of_atoms": 0.292, "formation_energy_eV_per_atom": -3.848, "structure_is_from": "our own calculations"}, {"formula": "CsV3O8", "space_group": "P2_1/m", "share_of_atoms": 0.25, "formation_energy_eV_per_atom": -2.54, "structure_is_from": "the Materials Project"}], "energy_above_that_mixture_meV_per_atom": -20}, "structure": {"cell": {"a": 5.853, "c": 8.305}, "sites": [["Cs", "1a", 0, 0, 0], ["Pa", "1b", 0, 0, 0.5], ["V", "2d", "1/3", "2/3", 0.2751], ["O", "2d", "1/3", "2/3", 0.0811], ["O", "6i", 0.1704, 0.8296, 0.3439]], "relaxed_in": "r²SCAN", "before_relaxation": {"source": "a calculated one from the Alexandria database", "space_group": "P-3m1", "cell": {"a": 5.927, "c": 8.505}, "sites": [["Cs", "1a", 0, 0, 0], ["Pa", "1b", 0, 0, 0.5], ["V", "2d", "1/3", "2/3", 0.2793], ["O", "2d", "1/3", "2/3", 0.0855], ["O", "6i", 0.1696, 0.8304, 0.3478]]}}, "notes_on_the_results": {"notes": ["Through its 6 O, Pa shares corners with 6 V. Through its 4 O, V shares corners with 3 Pa. That count leaves out Cs.", "The relaxed crystal is itself among the listed phases, one from Alexandria.", "No moments survive from a start with parallel spins.", "The band gap is indirect, from M to A. The least direct gap lies at A."]}, "run_times": {"relaxation_and_ground_state": ["The learned potential PET-OMat, first guess at the structure, which DFT may not use (12 atoms): 7 s on 4 vCPUs (Intel Xeon).", "r²SCAN single point, 3 runs (12 atoms): from 8 s (36 k-points, spin-polarised) to 12 s (240 k-points) on 4 vCPUs, summing to 29 s.", "r²SCAN relaxation (12 atoms, 36 k-points, 7 steps): 7 s on 4 vCPUs (AMD EPYC).", "r²SCAN single point with band energies, 3 runs (12 atoms, 48 k-points): from 11 s (bands at 28 k-points) to 16 s (bands at 46 k-points) on 4 vCPUs (Intel Xeon), summing to 38 s.", "r²SCAN+SOC single point with band energies (12 atoms, 36 k-points, bands at 10 k-points): 5 s on 16 vCPUs (AMD EPYC).", "Together these used 6.7 vCPU-minutes."]}}